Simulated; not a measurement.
{"formula": "K4Cu4OCl10", "space_group": "C2/c", "property": "orbital make-up of the electronic states", "method": {"name": "r²SCAN+U (U = 3 eV on Cu), with Löwdin's projections of the states", "program": "our DFT code", "known_error": "In our tests on eleven compounds of Cr to Ni, VASP's U, which acts on other orbitals than our DFT code's, gave the d states 1 to 9 points more of the valence edge, in one made the lowest empty state another band's, and moved the d states' centre up by up to 0.4 eV and the anion's p down by up to 0.6 in the five where those were compared, while another choice of orbitals often changes a share by 10 to 60% of itself."}, "notes": ["Our DFT code projects the states on free atoms' orbitals, made orthogonal by Löwdin's method, and our own script averages over energy, so counts and shares are approximate.", "A shell's centre is the mean energy of the middle 80% of its filled states, over all its element's atoms, and its marks are the means around their 10% and 90% points. Its count includes its share of the bonds, so a formally empty shell has one too.", "What a shell has below the lowest energy that is counted, as in the 2s bands of N, O and F, is left out, so its count can be short.", "Energies are from the valence-band top, and states are counted down to −12 eV, or −17 for K 3p. A shell may have gaps between its marks, so its centre is a mean and needn't be a level. Weight in a distant band can pull a mark far out, and the centre too.", "The U lowers the filled states of the shell that it acts on and raises the empty ones, so these figures depend on its size.", "The shares of the highest filled and the lowest empty state are means over any states that are degenerate with them. Those within 0.3 eV can differ, since a flatter band nearby can outweigh that state.", "The rest of the states lies in shells that aren't named, such as most elements' outer s, or in no orbital, as between the atoms. Most metals' empty p shells aren't projected on, so their neighbours' counts and shares take in part of that weight.", "The remaining notes are on the crystal's structure and ground state.", "In our tests on five chlorides and bromides, the gap in r²SCAN with a U was up to 1.5 eV too narrow.", "r²SCAN+U can choose the wrong magnetic order, or give one to a crystal that really has none."], "caution": "The crystal's structure or ground state is in some doubt; see the notes after the results.", "structure": {"cell": {"a": 14.686, "b": 14.936, "c": 8.907, "beta": 104.22}, "sites": [["K", "8f", 0.1276, 0.0756, 0.1303], ["K", "8f", 0.1577, 0.3731, 0.3774], ["Cu", "8f", 0.062, 0.2082, 0.6303], ["Cu", "8f", 0.0941, 0.3572, 0.8835], ["O", "4e", 0, 0.7171, 0.25], ["Cl", "4e", 0, 0.5215, 0.25], ["Cl", "4e", 0, 0.9148, 0.25], ["Cl", "8f", 0.0503, 0.276, 0.0841], ["Cl", "8f", 0.1223, 0.1171, 0.4784], ["Cl", "8f", 0.1966, 0.2948, 0.728], ["Cl", "8f", 0.2063, 0.4391, 0.0425]], "relaxed_in": "r²SCAN+U (U = 3 eV on Cu)", "starting_structure": "a measured one from the Crystallography Open Database"}, "values": {"filled_shells": {"K 3p": {"electrons_per_atom": 6.0, "centre_eV": -11.89, "lower_mark_eV": -12.0, "upper_mark_eV": -11.7}, "Cu 3d": {"electrons_per_atom": 9.3, "centre_eV": -3.35, "lower_mark_eV": -5.0, "upper_mark_eV": -1.2}, "O 2p": {"electrons_per_atom": 5.1, "centre_eV": -3.33, "lower_mark_eV": -5.9, "upper_mark_eV": -0.4}, "Cl 3p": {"electrons_per_atom": 5.6, "centre_eV": -1.77, "lower_mark_eV": -3.7, "upper_mark_eV": -0.6}}, "shares_within_0.3_eV_of_the_valence_band_top_percent": {"Cl 3p": 58, "O 2p": 24, "Cu 3d": 16, "the rest": 2}, "shares_within_0.3_eV_of_the_conduction_band_bottom_percent": {"Cu 3d": 58, "Cl 3p": 26, "O 2p": 11, "the rest": 5}, "shares_of_the_highest_filled_state_percent": {"Cl 3p": 58, "O 2p": 24, "Cu 3d": 16, "the rest": 2}, "shares_of_the_lowest_empty_state_percent": {"Cu 3d": 61, "Cl 3p": 24, "O 2p": 10, "the rest": 5}}, "ground_state": {"method": "r²SCAN+U", "program": "our DFT code", "energy_above_hull_meV_per_atom": 0, "magnetic_order": "antiferromagnetic"}, "notes_on_the_results": {"notes": ["The highest energy at which K 3p holds most of the states is −11.72 eV, and the next band begins 5.70 eV above that.", "The remaining notes are on the crystal's structure and ground state.", "The electrons with a U may settle in several states, and this is the lowest that a search found in this cell."]}, "run_times": {"this_property": ["Our DFT code, r²SCAN+U single point with density of states (38 atoms, 3×3×3 k-mesh, 252-point k-mesh for the density of states, spin-polarised): 12 min on 16 vCPUs (AMD EPYC)."]}}